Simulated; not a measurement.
{"subject": "Segregation of F as an interstitial to the coincidence interface of NiAl(110) with N-terminated wurtzite AlN(000-1)", "series": ["Guests as interstitials at the coincidence interface of NiAl(110) with N-terminated wurtzite AlN(000-1), in which the guest changes", "F as an interstitial at the interfaces of NiAl (CsCl type), in which the other material or the faces that meet changes"], "method": "Plane-wave PAW r²SCAN, at a cutoff of 570 eV, with no spin–orbit coupling, zero-point energy or entropy. The periodic cell has 196 sites and one guest for every 0.93 nm² of the interface, 8.1 Å from its images. Its size is fixed, and its second interface, whose atoms are held, is 14.2 Å away across the NiAl. The learned potential PET-MAD proposed forms at the interface from 66 starts. r²SCAN relaxed 8 of those forms, mostly the likeliest to be lowest. The perfect crystal, in a cell of 128 sites, was searched likewise. Throughout, the perfect crystal included, the guest is an added atom. It may prefer another sort of site, which isn't compared here. A guest beside a vacancy wasn't tried, and a large one may lie lower there. Nor was it tried on the sites of the AlN or inside that, where it may lie lower. Relaxations ran to 0.015 eV/Å, looser than the program's default, on 4 k-points with a Gaussian smearing of 0.25 eV. Each energy is a single point on 26 k-points, at a smearing of 0.15 eV, with a search for lower electronic states, extrapolated to no smearing. In those the program solves a few k-points and interpolates to the rest, which isn't its default, and the search's trials take a coarser mesh. The other cells' meshes are about as dense. The other methods are such single points on r²SCAN's lowest structures, scaled to their own volume of NiAl: PBEsol (510 eV, lengths × 0.9993) and RPBE (510 eV, lengths × 1.0186). Neighbours are an element's atoms up to 1.25 times as far as its nearest. A Bader charge is left out where the program warned that the basins are ill-defined. A segregation energy is a form's energy less that of the guest's lowest form in the perfect crystal, so a negative one means that the interface binds it. Whether the guest would dissolve or precipitate isn't tested.", "known_errors": "In our tests on 6 cases at interfaces, twice the area moved the lowest segregation energy by 0.04 eV on average (8% of the mean size, and at most 0.11 eV), and the change in the work of separation by 0.07 eV on average (8% of the mean size, and at most 0.18 eV). Harder searches on other potentials found a form over 0.05 eV lower, in the bulk or at the interface, in none of 20 random cases, and on the faces in 4 of 20. None of those tests had a compound wire or SiO2. An added guest in a conducting compound has many forms. ", "lab_check": "Too few measurements could be compared to pass or fail our segregation energies at interfaces. Against the only one, a loosely measured enthalpy at Al's interface with Al₂O₃, r²SCAN bound the guest too weakly, by 57% of the measured size.", "clean_interface": {"method": "r²SCAN", "surface_cells_of_wire_and_partner": [8, 11], "angle_between_their_shortest_lattice_vectors_deg": 12.4, "wire_strain_percent": 0, "partner_principal_strains_percent": [3.7, -2.7], "wire_thickness_A": 14.2, "partner_thickness_A": 10.3, "wire_atoms_in_a_full_layer": 16, "wire_atoms_added_at_the_interface": -4, "wires_outer_layers": [{"atoms": 12, "spacing_from_the_partners_first_layer_A": 1.84}], "pairs_across_the_interface": {"Al-Al": {"shortest_A": 2.65, "within_2.9_A": {"pairs_per_nm2": 6.5, "mean_A": 2.77}}, "Al-N": {"shortest_A": 1.88, "within_2.3_A": {"pairs_per_nm2": 7.5, "mean_A": 1.94}}, "Ni-Al": {"shortest_A": 2.72, "within_2.94_A": {"pairs_per_nm2": 5.4, "mean_A": 2.83}}, "Ni-N": {"shortest_A": 1.98, "within_2.34_A": {"pairs_per_nm2": 5.4, "mean_A": 2.03}}}, "work_of_separation_J_m2": 3.96, "parted_face": "The faces keep the interface's own arrangement or number of atoms, so they aren't both perfect.", "work_of_adhesion_against_a_perfect_face_J_m2": 3.44, "work_of_parting_one_layer_within_the_wire_J_m2": 3.42, "found_by": "learned potentials' searches over translations and the number of the wire's formula units, with the lowest forms relaxed in r²SCAN. The orientation and termination were chosen, and the interface was kept sharp.", "antisites": "The clean interface already has Ni on a site of the crystal's Al (2.8 Å from the plane). Sites here are named by their atoms in the clean cell. So a guest or vacancy in such an atom's place is really on the other sublattice, and its binding includes that antisite's removal, while the other element in its place restores the crystal's order."}, "in_the_perfect_crystal": [{"form": "interstitial", "r²SCAN": {"nearest_site_of_the_clean_cell_A": 1.5, "guest_to_neighbours_A": {"Al": [1.78, 1.78], "Ni": [2.1, 2.11, 2.59, 2.6]}, "guest_Voronoi_volume_A3": 9.3, "largest_move_of_the_host_A": 0.37}}], "at_the_interface": [{"form": "interstitial, 1.2 Å from the plane", "such_places_per_nm2": 1.08, "r²SCAN": {"nearest_site_of_the_clean_cell_A": 1.81, "guest_to_neighbours_A": {"Al": [1.83, 1.83], "N": [2.5, 2.87, 3.07]}, "guest_Voronoi_volume_A3": 14.4, "largest_move_of_the_host_A": 0.19, "guest_Bader_charge_e": -1.0, "segregation_energy_eV": -3.78}}, {"form": "interstitial, 1.1 Å from the plane", "such_places_per_nm2": 1.08, "r²SCAN": {"nearest_site_of_the_clean_cell_A": 1.71, "guest_to_neighbours_A": {"Al": [1.81, 2.06], "Ni": [2.45, 2.7]}, "guest_Voronoi_volume_A3": 12.8, "largest_move_of_the_host_A": 0.27, "segregation_energy_eV": -3.29}}, {"form": "interstitial, 1.1 Å from the plane", "such_places_per_nm2": 1.08, "r²SCAN": {"nearest_site_of_the_clean_cell_A": 1.83, "guest_to_neighbours_A": {"Al": [1.86, 1.87], "Ni": [2.13], "N": [2.53, 2.67]}, "guest_Voronoi_volume_A3": 12.6, "largest_move_of_the_host_A": 0.27, "guest_Bader_charge_e": -0.98, "segregation_energy_eV": -3.09}}, {"form": "interstitial, 0.8 Å from the plane", "such_places_per_nm2": 1.08, "r²SCAN": {"nearest_site_of_the_clean_cell_A": 1.9, "guest_to_neighbours_A": {"Al": [1.85, 2.08], "Ni": [2.1], "N": [2.45, 2.62, 2.63]}, "guest_Voronoi_volume_A3": 13.0, "largest_move_of_the_host_A": 0.36, "guest_Bader_charge_e": -0.94, "segregation_energy_eV": -3.05}}, {"form": "interstitial, 0.9 Å from the plane", "such_places_per_nm2": 1.08, "r²SCAN": {"nearest_site_of_the_clean_cell_A": 1.62, "guest_to_neighbours_A": {"Al": [1.8, 1.81], "Ni": [2.35, 2.8], "N": [2.47, 2.6, 2.89]}, "guest_Voronoi_volume_A3": 11.9, "largest_move_of_the_host_A": 0.38, "guest_Bader_charge_e": -1.01, "segregation_energy_eV": -2.97}}], "lowest_form": {"segregation_energy_eV": {"r²SCAN": -3.78, "PBEsol": -3.69, "RPBE": -3.51}, "agreement": "The methods agree on the sign. In r²SCAN, PBEsol and RPBE the interface binds the guest. They span 0.27 eV, or 7% of the largest."}, "cohesion": {"method": "The cell is parted between its two materials by 13 Å of vacuum, with a dipole correction, and relaxed. The change in the work of separation is the guest's energy on the faces less that in its lowest form at the interface (Rice and Wang's measure), so a positive one strengthens it and a negative one embrittles it. This is ideal brittle parting, with no plasticity, and it matters only as far as the guest gathers there. r²SCAN relaxed 9 forms on the faces, all but one from the potential. The two materials stay joined at the cell's second interface.", "lab_check": "This sort missed its lab check, of the sign of a guest's effect on adhesion. With the guest in the lowest form that counted on either face, r²SCAN (in some cases r²SCAN+rVV10) had the right sign in 12 of 13 cases where it lowers a measured adhesion, and in 6 of 11 where it raises one (3 of 11 before we found values on oxides' faces unsound, and stopped counting them). With the guest kept on the wire's face those were 9 of 13 and 9 of 11. Most of the measurements are loose, and a bare face can be far more reactive than a real one.", "doubts": ["Some of these results are doubtful; see the notes after them."], "with_the_guest_on_the_face_of_the_wire": {"form": "added, 1.0 Å beyond the outermost plane of the face of NiAl", "r²SCAN": {"guest_to_neighbours_A": {"Al": [1.82, 1.89]}, "largest_move_of_the_host_A": 0.09, "guest_Bader_charge_e": -0.98, "change_in_work_function_eV": -0.12, "segregation_energy_eV": -5.16}, "change_in_work_of_separation_eV_per_guest": {"r²SCAN": -1.38, "PBEsol": -1.33, "RPBE": -1.38}, "at_this_coverage": {"r²SCAN": {"J_m2": -0.24, "percent_of_the_clean_work": -6.0}}, "agreement": "The methods agree on the sign. In r²SCAN, PBEsol and RPBE it lowers the work of separation of the interface. They span 0.05 eV, or 4% of the largest."}, "with_the_guest_on_the_face_of_the_other_material": {"form": "added, on an atom of Al that has come out through the N layer of the face of AlN", "r²SCAN": {"guest_to_neighbours_A": {"Al": [1.66]}, "largest_move_of_the_host_A": 1.02, "guest_Bader_charge_e": -0.88, "change_in_work_function_eV": 0.63, "segregation_energy_eV": -2.73}, "change_in_work_of_separation_eV_per_guest": {"r²SCAN": 1.05, "PBEsol": 1.21, "RPBE": 0.81}, "at_this_coverage": {"r²SCAN": {"J_m2": 0.18, "percent_of_the_clean_work": 4.6}}, "agreement": "The methods agree on the sign. In r²SCAN, PBEsol and RPBE it raises the work of this parting, which isn't the easiest. They span 0.40 eV, or 33% of the largest."}, "notes_on_the_results": {"doubts": ["A form on the AlN that relaxed about 2.4 eV lower than the one given there isn't counted, since in it the guest has sunk into the other material, or displaced one of its atoms.", "In r²SCAN, PBEsol and RPBE, on the faces, the cell without the guest is magnetic, and the guest can change its moments.", "The clean NiAl parts more easily within itself, so this isn't where the joint would break, and its own atoms may also gain by staying on the other face."]}}, "structure": {"about": "The lowest form at the interface, relaxed in r²SCAN, in Å, from the guest outwards. The interface is normal to z.", "cell": [[0.0, 8.099, 0.0], [-11.454, 0.0, 0.0], [0.233, -0.344, 24.457]], "atoms": "F 0.00 0.00 0.00; Al -0.08 -0.24 -1.81; Al -0.13 -1.80 0.32; N -0.40 -1.25 2.13; Al 2.23 1.66 0.26; N 1.72 1.09 2.03; Ni 1.33 1.76 -1.90; Al -2.35 1.83 0.16; Ni -1.52 1.62 -2.02; Al 1.34 -0.67 2.66; N -1.57 1.78 1.94; Ni 1.25 -2.36 -1.67; Al -1.81 0.00 2.60; Ni -1.43 -2.35 -1.63; Al 2.76 -0.38 -1.68; Al -2.86 -0.42 -1.70; Al 0.23 2.23 2.54; Al 2.77 -2.31 0.32; N 2.70 -1.89 2.17; Ni 1.40 -0.41 -3.70; Al -0.24 3.62 -1.66; Ni -1.54 -0.41 -3.75; Al -2.73 -3.03 0.26; Al -0.76 -2.97 2.76; Ni -4.12 -0.43 0.25; Al -0.05 1.64 -3.86; N -3.57 -0.42 2.16; Ni 1.11 -4.05 0.23; Ni 4.31 -0.40 0.17; Al -0.09 -2.42 -3.72; N 0.61 3.99 2.15; Al 3.42 1.54 2.75; N -2.53 -3.31 2.14; Ni 4.12 1.62 -1.59; N 1.32 -0.70 4.56; Ni -4.28 1.56 -1.63; Ni -2.81 3.59 -1.62; N -1.80 0.02 4.53; Al 2.69 3.72 -1.66; Al -2.90 3.00 2.65; Al 2.82 1.63 -3.74; N 0.26 2.21 4.51; Al -3.00 1.64 -3.78; Ni 4.25 -2.41 -1.55; Al 2.34 -3.67 2.73; Ni -4.28 -2.50 -1.54; Al 2.81 -2.41 -3.66; Al -3.90 -2.14 2.76; N 4.81 0.39 2.07; Al -2.94 -2.47 -3.63; Al -0.43 -1.16 5.15; Ni 4.01 3.50 0.27; Al 4.44 -1.38 2.71; Ni 1.35 3.69 -3.72; Ni -1.52 3.64 -3.76; N 3.75 3.29 2.23; Ni -4.37 3.29 0.22; Al 1.64 1.05 5.15; N -0.77 -2.94 4.63; Al -1.47 1.77 5.13; Ni 4.26 -0.39 -3.66; Al -4.88 0.75 2.77; N -4.67 2.53 2.12; Ni -4.37 -0.40 -3.71; Al -0.05 -0.42 -5.74; Al 5.56 1.55 0.47; N 3.41 1.49 4.62; Al -5.70 -0.42 -1.66; Al 2.68 -1.89 5.17; N -2.85 2.97 4.56; Ni 1.40 1.62 -5.79; Ni -1.53 1.61 -5.79; Al -5.71 -2.53 0.38; Al -3.53 -0.42 5.19; N 2.35 -3.66 4.63; Ni 1.39 -2.46 -5.69; Ni -1.54 -2.42 -5.69; Al 2.81 -0.42 -5.73; N -3.88 -2.18 4.65; Al -2.96 -0.41 -5.75; Al 0.61 3.96 5.16; N 4.44 -1.42 4.62; N -5.64 -2.59 2.26; Ni 4.22 3.66 -3.63; Al -2.51 -3.38 5.19; Ni -4.37 3.64 -3.60; N -4.93 0.76 4.63; Al -0.09 3.65 -5.75; Al 5.64 3.60 -1.62; Al 5.65 1.62 -3.65; Al 4.78 0.32 5.22; Al 5.67 -2.43 -3.63; N -0.44 -1.14 7.05; Al 5.47 3.75 2.75; Al 3.74 3.26 5.20; Ni 4.25 1.62 -5.74; N 1.65 1.08 7.06; Al 2.81 3.64 -5.71; Al -4.59 2.53 5.19; N -1.47 1.80 7.04; Al -2.96 3.64 -5.74; Ni -4.41 1.61 -5.77; Ni 4.25 -2.44 -5.69; Ni -4.38 -2.42 -5.68; Al 1.30 -0.69 7.62; N 2.68 -1.87 7.07; Al -1.80 0.05 7.68; Ni -1.50 -0.42 -7.75; Ni 1.38 -0.42 -7.78; Al -0.07 1.60 -7.76; N -3.55 -0.39 7.09; Al 0.27 2.25 7.64; Al 5.64 -0.41 -5.72; Al -0.07 -2.44 -7.71; N 5.49 3.71 4.65; Al -5.63 -2.62 5.19; N 0.61 -4.10 7.07; Al -0.75 -2.90 7.66; N -2.50 -3.36 7.09; Al 2.80 1.61 -7.76; Al -2.94 1.60 -7.77; Al 3.39 1.53 7.67; Al 2.80 -2.44 -7.72; N 4.78 0.35 7.11; Al -2.94 -2.45 -7.72; Ni 1.36 3.63 -7.74; N 3.73 3.28 7.09; Al -2.85 2.98 7.63; Ni -1.51 3.63 -7.79; Al 2.35 -3.63 7.67; Al 5.67 3.64 -5.67; N -4.60 2.54 7.08; Al -3.87 -2.16 7.65; Ni 4.21 -0.42 -7.78; Ni -4.39 -0.42 -7.77; Al 4.43 -1.42 7.63; Al -4.92 0.79 7.70; N -5.64 -2.60 7.10; Ni 4.23 3.63 -7.73; N 1.30 -0.71 9.51; Ni -4.38 3.62 -7.77; Al 5.64 1.61 -7.76; N -1.80 0.04 9.58; N 0.28 2.22 9.53; Al -0.04 -0.43 -9.81; Al 5.65 -2.45 -7.73; Ni 1.36 1.62 -9.77; Ni -1.49 1.57 -9.77; N -0.73 -2.92 9.58; Ni 1.35 -2.47 -9.70; Al 5.47 3.73 7.66; Ni -1.47 -2.46 -9.71; Al -2.92 -0.43 -9.77; Al 2.77 -0.42 -9.86; N 3.40 1.50 9.59; Al -0.42 -1.16 10.22; Al 1.65 1.02 10.12; N -2.85 2.95 9.51; Al -1.46 1.82 10.16; Al -0.09 3.61 -9.81; N 2.36 -3.64 9.58; N -3.86 -2.19 9.56; N 4.43 -1.44 9.52; Al 2.68 -1.86 10.12; Ni 4.20 1.62 -9.75; Al 2.77 3.63 -9.77; Ni -4.38 1.59 -9.75; N -4.93 0.77 9.61; Al -3.53 -0.45 10.25; Al -2.93 3.61 -9.82; Ni 4.19 -2.45 -9.74; Ni -4.36 -2.45 -9.73; Al -2.48 -3.43 10.13; Al 0.63 -4.16 10.22; Al 4.77 0.29 10.18; Al 5.62 -0.42 -9.81; Al 3.73 3.27 10.25; Al -4.59 2.56 10.20; N 5.47 3.71 9.55; Al -5.63 -2.62 10.05; Ni -1.45 -0.46 -11.79; Al -0.07 1.58 -11.78; Al -5.81 3.63 -9.78; Al -0.07 -2.46 -11.75; Ni 1.39 -0.42 -12.04; Al -2.96 1.57 -11.75; Al 2.81 1.61 -11.81; Al 2.77 -2.47 -11.73; Al -2.93 -2.45 -11.70; Ni 1.32 3.62 -11.82; Ni -4.34 -0.43 -11.75; Ni -1.52 3.57 -11.96; Ni 4.22 -0.41 -11.93; Ni 4.16 3.64 -11.77; Ni -4.39 3.61 -11.84; Al -5.80 1.60 -11.77; Al -5.80 -2.46 -11.69"}, "run_times": ["relaxations with the learned potential PET-MAD, which propose the guest's sites, 4 runs (128 to 196 atoms): 148 to 554 s each on 16 vCPUs (AMD EPYC, Intel Xeon).", "r²SCAN relaxation, 16 runs (128 to 197 atoms): 193 to 1,146 s each on 8 vCPUs (AMD EPYC, AMD EPYC 9755, Intel Xeon).", "r²SCAN single point, with a search for lower electronic states, in the DFT code, 4 runs (128 to 197 atoms): 37 to 218 s each on one H100.", "r²SCAN single point, with a search for lower electronic states, in the DFT code (129 atoms): 38 s on one H200.", "PBEsol stresses of the perfect crystal, for its lattice, in the DFT code (2 atoms): 5 s on 16 vCPUs (AMD EPYC).", "PBEsol single point, with a search for lower electronic states, in the DFT code, 2 runs (128 to 129 atoms): 22 to 26 s each on one H200.", "RPBE stresses of the perfect crystal, for its lattice, in the DFT code (2 atoms): 7 s on 16 vCPUs (AMD EPYC).", "RPBE single point, with a search for lower electronic states, in the DFT code, 6 runs (128 to 197 atoms): 22 to 115 s each on one H100.", "r²SCAN single point, with a search for lower electronic states, in the DFT code, 6 runs (196 to 197 atoms): 891 to 2,838 s each on 16 vCPUs (AMD EPYC 9755, Intel Xeon).", "PBEsol single point, with a search for lower electronic states, in the DFT code, 2 runs (196 to 197 atoms): 352 to 435 s each on 16 vCPUs (AMD EPYC).", "RPBE single point, with a search for lower electronic states, in the DFT code, 2 runs (196 to 197 atoms): 471 to 1,570 s each on 16 vCPUs (AMD EPYC, Intel Xeon).", "r²SCAN relaxation, 7 runs (196 to 197 atoms): 1,011 to 2,876 s each on 16 vCPUs (AMD EPYC, AMD EPYC 9755, Intel Xeon).", "r²SCAN single point, with a search for lower electronic states, in the DFT code (196 atoms): 1,638 s on 32 vCPUs (AMD EPYC).", "r²SCAN relaxation, 7 runs (196 to 197 atoms): 40 to 114 s each on one H100.", "PBEsol single point, with a search for lower electronic states, in the DFT code, 4 runs (196 to 197 atoms): 87 to 120 s each on one H100."]}